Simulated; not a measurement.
{"formula": "AgAlS2", "space_group": "I-42d", "property": "vacancy", "of": {"defect": "Al vacancy", "ends_as": "Ag on Al's site beside a vacancy of Ag", "charge": 0}, "method": {"name": "r²SCAN supercell, relaxed in a fixed cell", "program": "dft", "known_error": "In 25 pure metals the vacancy's energy was 0.3 eV from the measured one on average and up to 1.1 eV off, and five vacancies other than O's in compounds with a gap were 0.2 to 1.1 eV too low; no alloy or metallic compound was checked, and of magnetic compounds only two oxides, whose O vacancies were 0.3 and 0.9 eV too high."}, "notes": ["Those differ slightly, which adds to the error of any difference between the runs, and can by itself fail a check.", "It is in a supercell of 64 atoms that repeats every 11.5 Å.", "In the compound the chemical potential of Al is at most its element's, and wherever it is lower, the vacancy costs less by as much.", "Only the neutral defect was calculated, though in a crystal with a gap a charged one may cost less.", "The remaining notes are on the crystal's structure and ground state.", "r²SCAN puts Cu's and Ag's filled d levels too high, so such a compound's gap is typically 0.6 to 1.1 eV too narrow, and can close."], "values": {"formation_energy_with_its_atom_put_in_its_element_eV": 5.91, "the_same_with_no_atom_moved_eV": 6.7, "element_as": "fcc Al (space group Fm-3m)", "change_of_net_moment_muB": null}, "structure": {"cell": {"a": 5.732, "c": 10.34}, "sites": [["Ag", "4a", 0, 0, 0], ["Al", "4b", 0, 0, 0.5], ["S", "8d", 0.2953, 0.25, 0.125]], "relaxed_in": "r²SCAN", "starting_structure": "a measured one from the Crystallography Open Database"}, "ground_state": {"method": "r²SCAN", "program": "dft", "energy_above_hull_meV_per_atom": 0, "magnetic_order": "none"}, "notes_on_the_results": {"notes": ["Relaxing moves the nearest atoms: 4 S by 0.12 to 0.27 Å outwards. One Ag atom moves into the empty site and leaves its own, so the defect is an antisite beside a vacancy of Ag. The distances that shorten by 0.4 Å or more, to under 3.6 Å, are 1 Ag–S from 4.48 to 2.45 Å, 1 Ag–S from 4.30 to 2.45 Å and 1 Ag–S from 5.91 to 2.47 Å.", "It has a moment of 2.94 μB. A state with another net moment lies within 0.04 eV of this one, so its moment is unsure. The crystal's gap in r²SCAN is 2.50 eV, and the vacancy leaves 3.0 empty states in it, about 0.4 eV above the valence band. Its filled levels lie up to about 0.2 eV above the valence band.", "A learned potential (PET-OMat) gave DFT its first guess. It also pushed the atoms around this vacancy to look for other minima, and the lowest that it reached in that way led DFT to a higher form. Two further starting structures for DFT had a new bond between two of the vacancy's anions. Those gave no clearly lower form. The potential also relaxed nearby atoms of other elements into the empty site. Only its lowest result was a further starting structure for DFT, with one Ag moved in from 3.9 Å away. That led to the lowest form. No run began with a new bond between the anions around the site that the Ag left, which might lower the form with the moved Ag. A form with the site still empty could persist behind a barrier, which wasn't calculated. Such a search can miss a still lower form. Also relaxed: the same site from a pushed guess, 0.30 eV higher (its largest move is S's 0.79 Å, its shortest new contact is S–S at 2.13 Å and its highest filled level lies about 0.4 eV above the valence band); the same site from its first guess, 0.53 eV higher (its largest move is Ag's 0.20 Å); the same site from a starting structure with bonded anions, 0.75 eV higher (its largest move is Ag's 2.04 Å, its shortest new contact is S–S at 2.10 Å and its highest filled level lies about 0.4 eV above the valence band). Part of that comparison is only on the relaxation's coarser k-points. A hybrid might put the form with bonded anions lowest, since a functional without exact exchange favours holes that are spread out. HSE with 34.5% exact exchange and spin–orbit coupling puts the Te–Te pair of CdTe's Cd vacancy 0.52 eV under the tetrahedral form (Kavanagh et al., arXiv:2103.00984)."]}, "run_times": {"this_property": ["The learned potential PET-OMat, relaxations of a supercell with a vacancy (63 atoms, 1 defect position): 34 s on 16 vCPUs (Intel Xeon).", "r²SCAN relaxation in a fixed cell, 12 runs (9 k-points): from 29 s (63 atoms, 6 steps) to 2.1 min (63 atoms, spin-polarised, 7 steps) on 16 vCPUs, summing to 14 min.", "r²SCAN single point, 11 runs (63 atoms, spin-polarised): from 30 s to 77 s (both of those: 9 k-points) on 16 vCPUs (AMD EPYC), summing to 9.5 min.", "r²SCAN single point, 10 runs: from 6 s (8 atoms, 72 k-points) to 8.0 min (63 atoms, 9 k-points, spin-polarised) on 4 vCPUs, summing to 31 min.", "r²SCAN single point (63 atoms, 9 k-points, spin-polarised): 21 min on 16 vCPUs (AMD EPYC).", "Together these used 14 vCPU-hours.", "Its runs, timed or not, include those on the perfect crystal, but not any shared ones behind its element's energy.", "Besides those, the learned potential PET-OMat, relaxations with an atom of another element moved into the empty site: 6 min on 16 vCPUs (AMD EPYC), for 64 vacancies at once."]}}